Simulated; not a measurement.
{"formula": "InSbSe2", "space_group": "R-3m", "property": "Seebeck coefficient against doping and temperature", "of": {"carriers": "electrons"}, "method": {"name": "Boltzmann equation at a constant relaxation time, on r²SCAN's bands with spin–orbit coupling and without rVV10", "program": "The DFT code and BoltzTraP2 26.3.1", "known_error": "In our tests on six undoped semimetals at 300 K, it had the wrong sign in four, and missed the measured coefficients by 9 to 177 μV/K. In later tests with the DFT code on ScAs and WSi₂, whose bands overlap by over 1 eV, it had the right signs, and missed their small coefficients by up to 7 μV/K. Our only test on a doped crystal whose bands overlap by over 0.1 eV in r²SCAN was Cu₃SbSe₄, which is really a semiconductor, and there it missed measured coefficients by up to 340 μV/K."}, "notes": ["BoltzTraP2 interpolated the bands from 755 k-points that symmetry leaves distinct, and misses further points near the edges by about 2 meV.", "Each mass is that of one parabolic band with as many electrons and the same conductivity or Seebeck coefficient. Those are of the electrons alone, and count the undoped crystal's own among them.", "The values without an axis are for grains of all orientations side by side.", "While one sign of carrier conducts, the coefficient depends on how the relaxation time changes with energy, and not on its length. The second set of values has scattering in proportion to the density of states, which in doped crystals missed measurements by more, nearly always falling short, and sometimes had the wrong sign. Among undoped semimetals it had the measured sign in CoSi, NbP, NbAs, TaAs and ScAs, but on r²SCAN's bands not in Fe₂VAl.", "Doping only moves the Fermi level in the static crystal's bands, which is crude at 10²¹ per cm³. Phonon drag and polarons are left out, and whether the crystal can be so doped or so heated isn't calculated."], "caution": "Some of these results are doubtful; see the notes after them.", "values": {"net_doping_per_cm3": [1e+18, 1e+19, 1e+20, 1e+21], "seebeck_coefficient_microvolt_per_K": {"300 K": [2, -6, -48, -34], "600 K": [24, 16, -52, -68], "900 K": [31, 26, -21, -94]}, "seebeck_coefficient_with_scattering_by_density_of_states_microvolt_per_K": {"300 K": [22, 18, -1, -5], "600 K": [18, 17, 9, -12], "900 K": [17, 16, 11, -13]}, "seebeck_coefficient_by_axis_microvolt_per_K": {"a": {"300 K": [-15, -22, -48, -32], "600 K": [8, 0, -57, -65], "900 K": [18, 13, -30, -92]}, "c": {"300 K": [46, 39, -48, -39], "600 K": [64, 56, -36, -74], "900 K": [60, 55, 0, -99]}}, "conductivity_over_relaxation_time_1e18_per_ohm_m_s": {"300 K": [19, 19, 25, 130], "600 K": [29, 29, 31, 120], "900 K": [45, 45, 45, 120]}, "conductivity_over_relaxation_time_by_axis_1e18_per_ohm_m_s": {"a": {"300 K": [21, 21, 30, 130], "600 K": [31, 31, 35, 130], "900 K": [46, 46, 47, 120]}, "c": {"300 K": [16, 15, 15, 120], "600 K": [26, 25, 24, 110], "900 K": [42, 42, 40, 110]}}, "undoped_seebeck_coefficient_microvolt_per_K": {"300 K": 3, "600 K": 25, "900 K": 31}, "undoped_seebeck_coefficient_with_scattering_by_density_of_states_microvolt_per_K": {"300 K": 22, "600 K": 18, "900 K": 17}, "undoped_seebeck_coefficient_by_axis_microvolt_per_K": {"a": {"300 K": -14, "600 K": 8, "900 K": 18}, "c": {"300 K": 47, "600 K": 65, "900 K": 60}}, "undoped_conductivity_over_relaxation_time_1e18_per_ohm_m_s": {"300 K": 19, "600 K": 29, "900 K": 45}, "undoped_conductivity_over_relaxation_time_by_axis_1e18_per_ohm_m_s": {"a": {"300 K": 20, "600 K": 31, "900 K": 46}, "c": {"300 K": 16, "600 K": 26, "900 K": 42}}, "undoped_carriers_of_each_sign_per_cm3": {"300 K": 3.3e+19, "600 K": 6.4e+19, "900 K": 1.2e+20}, "fermi_level_above_the_conduction_band_bottom_eV": {"300 K": [0.03, 0.04, 0.1, 0.33], "600 K": [0.03, 0.03, 0.08, 0.32], "900 K": [0.03, 0.03, 0.07, 0.29]}, "conductivity_mass_in_electron_masses": {"300 K": [0.13, 0.13, 0.15, 0.22], "600 K": [0.16, 0.16, 0.17, 0.23], "900 K": [0.19, 0.19, 0.19, 0.25]}, "seebeck_mass_in_electron_masses": {"300 K": [0.64, 0.63, 0.7, 1.1], "600 K": [0.8, 0.81, 0.87, 1.2], "900 K": [0.97, 0.97, 1.0, 1.2]}, "highest_power_factor_over_relaxation_time_1e10_W_per_m_K2_s": {"300 K": 21, "600 K": 59, "900 K": 100}, "doping_at_that_power_factor_per_cm3": {"300 K": 4e+20, "600 K": 7e+20, "900 K": 1e+21}, "seebeck_coefficient_at_that_power_factor_microvolt_per_K": {"300 K": -58, "600 K": -82, "900 K": -94}, "with_a_coefficient_of_at_least_100_microvolt_per_K": {"highest_power_factor_over_relaxation_time_1e10_W_per_m_K2_s": {"900 K": 97}, "doping_at_that_power_factor_per_cm3": {"900 K": 8e+20}, "seebeck_coefficient_at_that_power_factor_microvolt_per_K": {"900 K": -100}}, "overlap_of_these_bands_eV": 0.18}, "structure": {"cell": {"a": 4.182, "c": 21.112}, "sites": [["In", "3a", 0, 0, 0], ["Sb", "3b", 0, 0, 0.5], ["Se", "6c", 0, 0, 0.2445]], "relaxed_in": "r²SCAN+rVV10", "starting_structure": "a calculated one from the Alexandria database"}, "ground_state": {"method": "r²SCAN+rVV10", "program": "dft", "energy_above_hull_meV_per_atom": 162, "magnetic_order": "none"}, "notes_on_the_results": {"notes": ["The undoped crystal's own electrons and holes change the coefficient by 10 μV/K or more up to 10²⁰ per cm³ at 300 K, up to 10²⁰ at 600 K and up to 10²⁰ at 900 K, and the second set's often at heavier doping and lower temperature too. Those values, of which some even have their sign reversed, hang on the overlap, and on giving electrons and holes the same relaxation time. r²SCAN can close a real gap. HSE06 gives these bands no gap.", "The bands have an overlap of 0.18 eV, against an overlap of 0.28 eV without spin–orbit coupling. A narrow gap or an overlap can change much with the method, and these results with it.", "Within 0.3 eV of their bottom, the conduction bands have minima at a point near k = (0.05, 0.04, 0.06) (one valley) and at a point near k = (0, 0.44, 1.25) (6 valleys, 0.12 eV higher). Here k is in the reciprocal axes of the conventional cell. Valleys with a barrier of under 15 meV between them count as one.", "If the real crystal has a gap, even HSE06 may leave it too narrow or closed, since the structure was relaxed without one, which can move the bonds that set it.", "The undoped values hang on the overlap, and the coefficient above all on the assumption that electrons and holes have the same relaxation time.", "The highest power factor is sought among the dopings of 10¹⁷ to 10²¹ per cm³ that give the coefficient the carriers' own sign, and leave the Fermi level within 0.5 eV of the overlap. At 900 K it is still rising at one of those limits. At 300, 600 and 900 K its coefficient is under 100 μV/K in size, so the carriers' own conduction of heat would leave a poor thermoelectric."]}, "run_times": {"this_property": ["r²SCAN single point, 3 runs (4 atoms): from 2 s (108 k-points) to 10 s (2,048 k-points) on 4 vCPUs, summing to 16 s.", "r²SCAN single point with band energies, 3 runs (4 atoms, 500 k-points): from 7 s (bands at 213 k-points) to 9 s (bands at 33 k-points) on 4 vCPUs (AMD EPYC), summing to 25 s.", "r²SCAN single point with band energies (4 atoms, 500 k-points, bands at 666 k-points): 7 s on 16 vCPUs (AMD EPYC).", "r²SCAN+SOC single point with band energies, 4 runs (4 atoms, 500 k-points): from 8 s (bands at 48 k-points) to 17 s (bands at 266 k-points) on 16 vCPUs (AMD EPYC), summing to 51 s.", "BoltzTraP2, band interpolation and Boltzmann transport (4 atoms, 4 bands, 755 irreducible k-points): 28 s on 4 vCPUs (Intel Xeon).", "BoltzTraP2, band interpolation and search for valleys (4 atoms, 4 bands, 755 irreducible k-points): 27 s on 4 vCPUs (Intel Xeon).", "Together these used 22 vCPU-minutes."]}}